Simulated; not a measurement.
{"formula": "MgIrCuGa", "space_group": "F-43m", "property": "relaxed structure and formation energy", "method": {"name": "r²SCAN", "program": "our DFT code", "known_error": "On alloys and other crystals with few anions or none in our tests, it missed measured formation enthalpies by 0.05 eV per atom and volumes by 1.5% on average. Its competing phases and elements may have used any of our builds. Put on one zero, their energies agreed within 0.13 meV per atom in nine of ten, but about one magnetic run in fifty ended in another state."}, "notes": ["A learned potential took the relaxation's first steps, and DFT finished it. No distortion of lower symmetry was looked for, except any that an order of spins or orbitals brings, so the crystal may be unstable against one.", "The values with spin–orbit coupling rest on a further run, with no atom moved. All the others leave it out. In our tests on six compounds, our DFT code and VASP differed by 0.01 eV per atom on average in the coupling's effect on the formation energy.", "The hull is built from a list of measured and predicted phases of these elements, in the same method. Most of those were relaxed by a learned potential and then loosely by DFT, which in a few left the potential's cell as it was.", "In our tests the cohesive energies of 22 transition metals missed by 0.4 eV per atom on average, and a compound carries its elements' errors in proportion.", "The states at the Fermi level are averaged over about 0.1 eV.", "The formation energy is relative to hcp Mg, fcc Ir, fcc Cu and α-Ga.", "Our list of phases has no other structure of this formula, so none was compared."], "structure": {"cell": {"a": 6.075}, "sites": [["Mg", "4a", 0, 0, 0], ["Ir", "4c", 0.25, 0.25, 0.25], ["Cu", "4d", 0.75, 0.75, 0.75], ["Ga", "4b", 0.5, 0.5, 0.5]], "relaxed_in": "r²SCAN", "before_relaxation": {"source": "a calculated one from the Open Quantum Materials Database", "space_group": "F-43m", "cell": {"a": 6.134}, "sites": [["Mg", "4a", 0, 0, 0], ["Ir", "4c", 0.25, 0.25, 0.25], ["Cu", "4d", 0.75, 0.75, 0.75], ["Ga", "4b", 0.5, 0.5, 0.5]]}}, "values": {"formation_energy_eV_per_atom": -0.315, "energy_above_hull_meV_per_atom": 78, "cohesive_energy_eV_per_atom": 4.21, "band_gap_eV": 0.0, "states_at_fermi_level_per_eV_per_atom": 0.35, "unenhanced_sommerfeld_coefficient_mJ_per_K2_per_mol_of_atoms": 0.83, "density_g_per_cm3": 10.36, "volume_Å3_per_atom": 14.01, "magnetic_order": "none", "formation_energy_with_spin_orbit_eV_per_atom": -0.301, "band_gap_with_spin_orbit_eV": 0.0, "states_at_fermi_level_with_spin_orbit_per_eV_per_atom": 0.35, "dimensions_of_bonding": 3, "is_polar": false, "nearest_neighbours_Å": {"Ir–Ga": 2.63, "Mg–Cu": 2.63, "Mg–Ir": 2.63}, "neighbours": {"Mg": "4 Ir at 2.63 Å, 4 Cu at 2.63 Å and 6 Ga at 3.04 Å", "Ir": "4 Ga at 2.63 Å, 4 Mg at 2.63 Å and 6 Cu at 3.04 Å", "Cu": "4 Mg at 2.63 Å, 4 Ga at 2.63 Å and 6 Ir at 3.04 Å", "Ga": "4 Ir at 2.63 Å, 4 Cu at 2.63 Å and 6 Mg at 3.04 Å"}, "lowest_mixture_of_other_formulas": [{"formula": "Mg2IrGa", "space_group": "P6_3/mmc", "share_of_atoms": 0.375, "formation_energy_eV_per_atom": -0.508, "structure_is_from": "Alexandria"}, {"formula": "MgIr4Ga3", "space_group": "R-3m", "share_of_atoms": 0.25, "formation_energy_eV_per_atom": -0.534, "structure_is_by_analogy": true}, {"formula": "Cu", "share_of_atoms": 0.25}, {"formula": "MgIrGa2", "space_group": "P2_1/c", "share_of_atoms": 0.125, "formation_energy_eV_per_atom": -0.549, "structure_is_by_analogy": true}], "energy_above_that_mixture_meV_per_atom": 78}, "notes_on_the_results": {"notes": ["No lower state came from starting with parallel or opposed spins."]}, "run_times": {"relaxation_and_ground_state": ["The learned potential PET-MAD, first guess at the structure, which DFT may not use (4 atoms): 18 s on 4 vCPUs (AMD EPYC).", "Our DFT code, r²SCAN single point, 7 runs: from 4 s (4 atoms, 8×8×8 k-mesh, light settings) to 14 s (8 atoms, 256 k-points, spin-polarised, light settings) on 4 vCPUs (AMD EPYC), summing to 54 s.", "Our DFT code, r²SCAN relaxation, 2 runs (4 atoms): 6 s (9×9×9 k-mesh, 2 steps) and 15 s (16×16×16 k-mesh, 4 steps) on 4 vCPUs (AMD EPYC).", "Our DFT code, r²SCAN single point with band energies (4 atoms, 9×9×9 k-mesh, bands at 132 k-points): 8 s on 4 vCPUs (AMD EPYC).", "Our DFT code, r²SCAN single point with density of states (4 atoms, 14×14×14 k-mesh): 12 s on 4 vCPUs (AMD EPYC).", "Our DFT code, r²SCAN+SOC single point with density of states (4 atoms, 14×14×14 k-mesh): 13 s on 16 vCPUs (AMD EPYC).", "Together these used 11 vCPU-minutes."]}}